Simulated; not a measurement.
{"formula": "LiBaP", "space_group": "P-6m2", "property": "refractive index and optical absorption", "method": {"name": "r²SCAN+rVV10 by independent particles, moved to HSE06's gap, without excitons, local fields, phonons or spin–orbit coupling", "program": "dft", "known_error": "In our tests on 54 crystals with direct gaps over 1.2 eV, it missed the refractive index measured below the gap by 3% on average, while Abbe numbers were about a quarter too high, and absorption near the edge was often only half the measured."}, "notes": ["The onsets share the error of HSE06's gap. In our tests on 150 semiconductors to which it gave 1 to 4 eV, HSE06 missed the measured gap by 0.3 eV on average, and was up to about 1 eV too narrow in ionic ones.", "The remaining notes are on the crystal's structure and ground state.", "A real form can lie above another if it is made at high pressure or temperature. DFT can also misrank two forms, as r²SCAN puts rutile above anatase, and hcp Co above bcc."], "caution": "Some of these results are doubtful; see the notes after them.", "values": {"refractive_index_at_long_wavelengths": 2.78, "electronic_permittivity": 7.75, "refractive_index_at_589_nm": 3.32, "refractive_index_at_589_nm_by_polarisation": {"across c": 3.28, "along c": 3.41}, "birefringence_at_long_wavelengths": 0.34, "birefringence_at_589_nm": 0.138, "abbe_number": null, "onset_of_direct_absorption_at_1_per_μm_eV": 1.38, "onset_above_band_gap_eV": 0.02, "onset_of_direct_absorption_at_10_per_μm_eV": 2.29, "direct_absorption_at_589_nm_per_μm": 4.4, "efficiency_of_an_ideal_solar_cell_0.5_μm_thick_by_direct_absorption_percent": 32.2}, "structure": {"cell": {"a": 4.399, "c": 4.492}, "sites": [["Li", "1a", 0, 0, 0], ["Ba", "1d", "1/3", "2/3", 0.5], ["P", "1e", "2/3", "1/3", 0]], "relaxed_in": "r²SCAN+rVV10", "starting_structure": "a calculated one from the Materials Project"}, "ground_state": {"method": "r²SCAN+rVV10", "program": "dft", "energy_above_hull_meV_per_atom": 38, "magnetic_order": "none"}, "notes_on_the_results": {"notes": ["Every transition is moved up by 0.35 eV, which makes the least direct gap 1.36 eV, as in HSE06. That is also its band gap.", "The transition across r²SCAN+rVV10's least direct gap, at Γ, is allowed: its Kane energy 2|p|²/m is 2.94 eV, as a mean over polarisations (0.00 across c and 8.8 along c).", "Some polarisation reaches 1 per μm at 1.36 eV, and at 2.15 eV all of them do, a spread of 0.79 eV. By axis, it is first reached at 2.15 eV across c and 1.36 eV along c.", "Up to 8 eV, the mean ε₂, smoothed by 0.1 eV, has peaks of 9.3 at 3.0 eV, 9.8 at 4.3 eV and 9.8 at 5.5 eV.", "Light of 589 nm lies above the direct gap, so the index there is the real part of a complex one, which we haven't tested and which can change fast with the wavelength. The mean index rises by 0.4112 from 656 to 486 nm, for an Abbe number of 5.6, which doesn't count, since the crystal absorbs at or near those wavelengths.", "Sunlight (AM1.5G) offers 34.3 mA/cm² above the band gap of 1.36 eV, of which a film 500 nm thick on a mirror, with no reflection at its front, absorbs 32.8. With only the radiative loss of a perfect absorber with that gap, a film's efficiency would be 32.2%.", "The remaining notes are on the crystal's structure and ground state.", "The crystal lies 38 meV per atom above another structure of this formula, one from the Materials Project in space group P6_3/mmc.", "At its size, the gap in r²SCAN+rVV10 is typically 20 to 40% too narrow, by our tests, and can be under half the real one."]}, "run_times": {"this_property": ["HSE06 single point with band energies (3 atoms, 6×6×6 k-mesh, bands at 1 k-point): 8 s on 16 vCPUs (AMD EPYC).", "r²SCAN+rVV10 single point with independent-particle optics (3 atoms, 7×7×7 k-mesh, 29 bands, k·p interpolation between the k-points): 17 s on 4 vCPUs (AMD EPYC).", "r²SCAN+rVV10 single point with independent-particle optics (3 atoms, 7×7×7 k-mesh, 1 k-point for the optics, 11 empty bands): 9 s on 4 vCPUs (AMD EPYC).", "Together these used 3.9 vCPU-minutes."]}}